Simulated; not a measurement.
{"formula": "LaRh4As3", "space_group": "P4/mmm", "property": "relaxed structure and formation energy", "method": {"name": "r²SCAN", "program": "dft", "known_error": "On compounds other than oxides and halides in our tests, it missed measured formation enthalpies by 0.06 eV per atom and volumes by 1.6% on average. Its competing phases and elements may have used any of our builds. Put on one zero, their energies agreed within 0.13 meV per atom in nine of ten, but about one magnetic run in fifty ended in another state."}, "notes": ["A learned potential took the relaxation's first steps, and DFT finished it. No distortion of lower symmetry was looked for, except any that an order of spins or orbitals brings, so the crystal may be unstable against one.", "The hull is built from a list of measured and predicted phases of these elements, in the same method. Most of those were relaxed by a learned potential and then loosely by DFT, which in a few left the potential's cell as it was.", "In our tests the cohesive energies of 22 transition metals missed by 0.4 eV per atom on average, and a compound carries its elements' errors in proportion.", "The states at the Fermi level are averaged over about 0.1 eV.", "A label such as As1 counts that element's sites, in the structure's order.", "The formation energy is relative to double hcp La, fcc Rh and black As (not its usual form).", "Our list of phases has no other structure of this formula, so none was compared."], "values": {"formation_energy_eV_per_atom": -0.814, "energy_above_hull_meV_per_atom": 49, "cohesive_energy_eV_per_atom": 5.1, "band_gap_eV": 0.0, "states_at_fermi_level_per_eV_per_atom": 0.46, "unenhanced_sommerfeld_coefficient_mJ_per_K2_per_mol_of_atoms": 1.09, "density_g_per_cm3": 9.02, "volume_Å3_per_atom": 17.83, "magnetic_order": "none", "dimensions_of_bonding": 3, "is_polar": false, "nearest_neighbours_Å": {"Rh–As": 2.43, "La–As": 3.26}, "neighbours": {"La": "8 As at 3.26 Å and 8 Rh at 3.55 Å [distorted LaAs₈ cube]", "Rh": "4 As (2 at 2.43 and 2 at 2.48 Å), 5 Rh (4 at 2.86 and 1 at 2.88 Å) and 2 La at 3.55 Å [RhAs₄ tetrahedron]", "As1": "8 Rh at 2.48 Å", "As2": "4 Rh at 2.43 Å and 4 La at 3.26 Å"}, "lowest_mixture_of_other_formulas": [{"formula": "LaRh5As3", "space_group": "Pnma", "share_of_atoms": 0.675, "formation_energy_eV_per_atom": -0.822, "structure_is_by_analogy": true}, {"formula": "LaRh2As2", "space_group": "P4/nmm", "share_of_atoms": 0.25, "formation_energy_eV_per_atom": -1.066, "structure_is_from": "the Materials Project"}, {"formula": "RhAs2", "space_group": "P2_1/c", "share_of_atoms": 0.075, "formation_energy_eV_per_atom": -0.568, "structure_is_from": "the Materials Project"}], "energy_above_that_mixture_meV_per_atom": 49}, "structure": {"cell": {"a": 4.048, "c": 8.705}, "sites": [["La", "1a", 0, 0, 0], ["Rh", "4i", 0, 0.5, 0.3345], ["As", "1b", 0, 0, 0.5], ["As", "2h", 0.5, 0.5, 0.1803]], "relaxed_in": "r²SCAN", "before_relaxation": {"source": "a calculated one from the Alexandria database", "space_group": "P4/mmm", "cell": {"a": 4.089, "c": 8.618}, "sites": [["La", "1a", 0, 0, 0], ["Rh", "4i", 0, 0.5, 0.3308], ["As", "1b", 0, 0, 0.5], ["As", "2h", 0.5, 0.5, 0.1724]]}}, "notes_on_the_results": {"notes": ["Through its 8 As, La shares faces with 4 La, edges with 4 La and 8 Rh, and corners with 16 Rh. Through its 4 As, Rh shares edges with 2 La and 5 Rh, and corners with 4 La and 10 Rh (Rh–As–Rh 109 to 180°).", "No lower state came from starting with parallel or opposed spins."]}, "run_times": {"relaxation_and_ground_state": ["The learned potential PET-MAD, first guess at the structure, which DFT may not use (8 atoms): 13 s on 4 vCPUs (AMD EPYC).", "r²SCAN single point, 10 runs: from 8 s (8 atoms, 216 k-points, light settings) to 30 s (16 atoms, 128 k-points, spin-polarised, light settings) on 4 vCPUs (AMD EPYC), summing to 2.6 min.", "r²SCAN single point (16 atoms, 128 k-points, spin-polarised, light settings): 14 s on 16 vCPUs (AMD EPYC).", "r²SCAN relaxation (8 atoms, 294 k-points, 6 steps): 25 s on 4 vCPUs (AMD EPYC).", "r²SCAN single point with band energies (8 atoms, 294 k-points, bands at 160 k-points): 19 s on 4 vCPUs (AMD EPYC).", "Together these used 18 vCPU-minutes."]}}